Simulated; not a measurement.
{"formula": "TlMnSe2", "space_group": "R-3m", "property": "magnetic ground state among collinear orders", "method": {"name": "r²SCAN", "program": "dft", "known_error": "On metals of V to Ni other than oxides and halides in our tests, it told rightly whether a magnet has a net moment or is an antiferromagnet in 82 of 96, made strong magnets' net moments 14% too large on average, and gave moments to 13 of 22 that have no magnetic order. Its competing phases and elements may have used any of our builds. Put on one zero, their energies agreed within 0.13 meV per atom in nine of ten, but about one magnetic run in fifty ended in another state."}, "notes": ["The moments are spins alone, and a site's is that within a sphere whose radius is about 0.4 of its atom's shortest bond.", "The values with spin–orbit coupling rest on a further run, with no atom moved and the spins started along c. All the others leave it out.", "The polarisation is averaged over about 0.1 eV.", "Moments that are too large can reverse the polarisation's sign, as they do in iron.", "In our tests r²SCAN made most magnetic metals' net moments too large, a few by over half. A weak moment can be several times too large, and even a large one may not be real.", "Without a U, r²SCAN can turn an insulating sulfide or selenide with moments into a metal, as r²SCAN did GaV₄S₈ in our tests, though most such metals had no gap in HSE06 either."], "caution": "Some of these results are doubtful; see the notes after them.", "values": {"magnetic_order": "ferromagnetic", "kind_of_order_is_decided_in_this_method": true, "net_moment_μB_per_formula_unit": 4.06, "magnetisation_T": 0.49, "site_moments_μB": {"Mn": 4.05, "Se": -0.12}, "spin_polarisation_at_fermi_level_percent": 87, "with_spin_orbit": {"sizes_of_spin_moments_μB": {"Mn": 4.05}, "net_spin_moment_μB_per_formula_unit": 4.05}, "without_it_on_the_same_k_points": {"sizes_of_spin_moments_μB": {"Mn": 4.05}, "net_spin_moment_μB_per_formula_unit": 4.05}, "list_of_orders": [{"order": "parallel spins", "energy_meV_per_magnetic_atom": 0}, {"order": "spins opposed in none of the Mn–Mn pairs at 3.86 Å, none at 6.68 Å and half at 7.74 Å", "energy_meV_per_magnetic_atom": 32}, {"order": "spins opposed in none of the Mn–Mn pairs at 3.86 Å, none at 6.68 Å and all at 7.74 Å", "energy_meV_per_magnetic_atom": 90}, {"order": "spins opposed in 2/3 of the Mn–Mn pairs at 3.86 Å, 2/3 at 6.68 Å and 2/3 at 7.74 Å", "energy_meV_per_magnetic_atom": 98}]}, "structure": {"cell": {"a": 3.856, "c": 22.27}, "sites": [["Tl", "3a", 0, 0, 0], ["Mn", "3b", 0, 0, 0.5], ["Se", "6c", 0, 0, 0.2292]], "relaxed_in": "r²SCAN", "starting_structure": "a calculated one from the Open Quantum Materials Database"}, "ground_state": {"method": "r²SCAN", "program": "dft", "energy_above_hull_meV_per_atom": 11}, "notes_on_the_results": {"notes": ["By their coarse meshes of k-points, the list's energies can be several meV off.", "The crystal lies 11 meV per atom above another structure of this formula, one from our own calculations in space group Pnma.", "This is the lowest state found from six collinear starts. The list's distances and energies, per Mn, are from rougher runs with fewer k-points, on the structure relaxed from parallel spins. With the two compared states relaxed and with the full k-points, the best other state lies 28 meV per Mn higher. The best other state turns over less often than the simplest orders do, as with two layers up and two down, or unevenly, as with one spin in four. Against parallel spins, the lowest of the simplest lies at +82 meV per Mn with the full k-points. The list leaves out further states, from +102 up."]}}